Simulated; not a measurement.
{"formula": "K3Ag2CdCl9", "space_group": "P-3m1", "property": "electric field gradients and quadrupole couplings", "method": {"name": "r²SCAN+rVV10", "program": "dft", "known_error": "In our tests on 74 crystals, 83 quadrupole couplings of various elements lay typically 10% from the measured ones, and within 25% four times in five, though small ones can be far off."}, "notes": ["The gradients are for atoms at rest. Vzz is the tensor's principal value of largest size. A coupling is the size of eQVzz/h, for the isotope's tabulated quadrupole moment Q (Stone, IAEA, INDC(NDS)-0833, 2021). A site's number counts its element's sites in the structure's order."], "caution": "The crystal's structure or ground state is in some doubt; see the notes after the results.", "structure": {"cell": {"a": 7.168, "c": 8.794}, "sites": [["K", "1a", 0, 0, 0], ["K", "2d", "1/3", "2/3", 0.3367], ["Ag", "2d", "1/3", "2/3", 0.8392], ["Cd", "1b", 0, 0, 0.5], ["Cl", "3e", 0.5, 0, 0], ["Cl", "6i", 0.1676, 0.8324, 0.6695]], "relaxed_in": "r²SCAN+rVV10", "starting_structure": "a calculated one from the Alexandria database"}, "values": {"sites": {"K1": {"Vzz_1e21_V_per_m2": -0.07, "asymmetry": 0.0, "isotope": "39K", "quadrupole_coupling_size_MHz": 0.106, "highest_NQR_line_MHz": 0.053}, "K2": {"Vzz_1e21_V_per_m2": 0.04, "asymmetry": 0.0, "isotope": "39K", "quadrupole_coupling_size_MHz": 0.063, "highest_NQR_line_MHz": 0.031}, "Ag": {"Vzz_1e21_V_per_m2": -0.27, "asymmetry": 0.0}, "Cd": {"Vzz_1e21_V_per_m2": -0.56, "asymmetry": 0.0}, "Cl1": {"Vzz_1e21_V_per_m2": 22.0, "asymmetry": 0.01, "Vzz_axis": "towards a neighbouring Ag", "isotope": "35Cl", "quadrupole_coupling_size_MHz": 43.5, "highest_NQR_line_MHz": 21.7}, "Cl2": {"Vzz_1e21_V_per_m2": 15.3, "asymmetry": 0.01, "Vzz_axis": "along its bonds to Ag and Cd", "isotope": "35Cl", "quadrupole_coupling_size_MHz": 30.3, "highest_NQR_line_MHz": 15.1}}}, "ground_state": {"method": "r²SCAN+rVV10", "program": "dft", "energy_above_hull_meV_per_atom": 46, "magnetic_order": "none"}, "notes_on_the_results": {"notes": ["By Löwdin's projections, Cl1's p orbital along the axis of Vzz holds 1.62 electrons, and the two across it 1.96 each on average; Cl2's p orbital along the axis of Vzz holds 1.74 electrons, and the two across it 1.96 each on average. These counts move charge from anions to cations, so they compare only between sites with like neighbours, and to about 0.03 electron. In our tests such counts followed large changes of a gradient, but not always those of about 10%.", "At K1, K2, Ag and Cd, a coarser mesh of k-points may change the gradient by up to a quarter, or by 0.04 × 10²¹ V/m² where it is small.", "The remaining notes are on the crystal's structure and ground state.", "The ground state's Fermi level lies about 0.5 eV below a gap of about 2.4 eV, with 2 holes between them for every 15 atoms.", "By the formula's charges, there are holes on its Ag or its anions, which r²SCAN+rVV10 may spread too far. So the real crystal may have moments or a gap, as most other salts with such holes do in our calculations."]}, "run_times": {"this_property": ["r²SCAN+rVV10 single point with electric field gradients, 2 runs (15 atoms): 10 s (288 k-points) and 21 s (486 k-points) on 16 vCPUs (Intel Xeon).", "r²SCAN+rVV10 single point (15 atoms, 288 k-points): 13 s on 16 vCPUs (Intel Xeon).", "Together these used 12 vCPU-minutes."]}}